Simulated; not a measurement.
{"formula": "RbBiIn2Br6", "space_group": "R3", "property": "spin–orbit splittings at the band edges", "method": {"name": "r²SCAN with spin–orbit coupling", "program": "dft", "known_error": "In our tests on 11 semiconductors with no atom heavier than tellurium, r²SCAN's split-off energies were typically 5% under the measured ones (in Carrier and Wei, arXiv:cond-mat/0403409), while its gaps are usually too narrow, and its spin splittings have had only one test against measurement (Sakano et al., arXiv:1205.3005)."}, "notes": ["The bands, and so the gap, were made self-consistent with spin–orbit coupling, with no atom moved.", "Coordinates of k are in the reciprocal axes of the conventional cell.", "The remaining notes are on the crystal's structure and ground state.", "Without spin–orbit coupling, the gap in r²SCAN+rVV10 of a compound of Pb, Bi or Po can be far wider than the real one, as it is in PbTe and Bi₂Te₃.", "With spin–orbit coupling a gap in r²SCAN+rVV10 is usually too narrow, so it needn't be nearer the real one than the gap without."], "caution": "The crystal's structure or ground state is in some doubt; see the notes after the results.", "structure": {"cell": {"a": 8.407, "c": 18.108}, "sites": [["Rb", "3a", 0, 0, 0], ["Bi", "3a", 0, 0, 0.4661], ["In", "3a", 0, 0, 0.2373], ["In", "3a", 0, 0, 0.7612], ["Br", "9b", 0.0106, 0.747, 0.363], ["Br", "9b", 0.008, 0.4012, 0.21]], "relaxed_in": "r²SCAN+rVV10", "starting_structure": "a calculated one from the Alexandria database"}, "values": {"r²SCAN_gap_without_the_coupling_eV": 2.73, "r²SCAN_gap_with_the_coupling_eV": 1.98, "valence_top_at": "near k = (0, 0, 0.88)", "conduction_bottom_at": "near k = (0.08, 0.13, 0.15)", "valence_spin_splitting_meV": 48, "conduction_spin_splitting_meV": 100, "conduction_spin_splitting_coefficient_α_eV_Å": 0.4}, "ground_state": {"method": "r²SCAN+rVV10", "program": "dft", "energy_above_hull_meV_per_atom": 118, "magnetic_order": "none"}, "notes_on_the_results": {"notes": ["Without the coupling, the conduction edge at the zone-boundary point k = (0, 0, 1.5) has three levels within 782 meV. With it, the second pair of levels there lies 1.25 eV higher than the first, and the third 1.83 eV higher. The closest fit to one threefold level has a split-off energy of 1.39 eV. That doesn't count as a value, since levels so far apart may be unrelated, and fit by chance.", "Without the coupling, the valence edge isn't a threefold level that lies clear of the other bands, so it gets no split-off energy.", "Spins at the valence edge: the band's two branches lie 48 meV apart, with their spins along [0 0 1]. The edge is a valley away from the k-points at which time reversal makes them meet, so it has no linear coefficient. Of such points the band comes nearest to the edge at the zone-boundary point k = (0, 0, 1.5), 35 meV lower, near which its branches part by 2αk, with α of 0.18 eV Å along [0 0 1] and next to nothing across it.", "Spins at the conduction edge: the band's two branches lie 105 meV apart. The edge lies 0.165 Å⁻¹ from Γ, where time reversal makes them meet, and 35 meV lower than the band there. Near Γ they part by 2αk, with a linear coefficient α of 0.40 eV Å across [0 0 1] and 0.10 along it. The spins mix Rashba's pattern with a radial one. Their component along any one axis makes up at most 49% of their squared length, with each direction of k weighted by its splitting squared. Rashba's pattern makes up 25% of the spins' squared length, with the same weights.", "The remaining notes are on the crystal's structure and ground state.", "The crystal's relaxation moved far from the starting structure."]}, "run_times": {"this_property": ["r²SCAN single point, 2 runs (10 atoms): 4 s (3×3×3 k-mesh) and 8 s (98 k-points) on 4 vCPUs (AMD EPYC).", "r²SCAN single point with band energies, 2 runs (10 atoms, 3×3×3 k-mesh): 5 s (bands at 10 k-points) and 15 s (bands at 46 k-points) on 4 vCPUs (AMD EPYC).", "r²SCAN+SOC single point with band energies (10 atoms, 3×3×3 k-mesh, with a search for the band edges over many further k-points): 22 s on 16 vCPUs (AMD EPYC).", "Together these used 8.0 vCPU-minutes."]}}